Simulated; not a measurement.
{"formula": "Er6Cu16Al7", "space_group": "Fm-3m", "property": "relaxed structure and formation energy", "method": {"name": "r²SCAN", "program": "our DFT code", "known_error": "On compounds of trivalent lanthanides with 4f in the core in our tests, it missed measured volumes by 1.5% and five formation enthalpies by 0.1 eV per atom on average. Its competing phases and elements may have used any of our builds. Put on one zero, their energies agreed within 0.13 meV per atom in nine of ten, but about one magnetic run in fifty ended in another state."}, "notes": ["A learned potential took the relaxation's first steps, and DFT finished it. No distortion of lower symmetry was looked for, except any that an order of spins or orbitals brings, so the crystal may be unstable against one.", "The hull is built from a list of measured and predicted phases of these elements, in the same method. Most of those were relaxed by a learned potential and then loosely by DFT, which in a few left the potential's cell as it was.", "The states at the Fermi level are averaged over about 0.1 eV.", "A label such as Cu1 counts that element's sites, in the structure's order.", "Our list of phases has no other structure of this formula, so none was compared.", "Er is calculated as trivalent, with its 4f electrons held in the core, so their moment and levels are left out. Its PAW file is pslibrary's, regenerated with an added f projector that was set by agreement with VASP.", "Holding 4f in the core leaves false steps in formation energy from one lanthanide to the next. The energy above the hull mostly cancels these steps. A frozen 4f shell overstates the lanthanides' contraction."], "values": {"formation_energy_eV_per_atom": -0.417, "energy_above_hull_meV_per_atom": 0, "band_gap_eV": 0.0, "states_at_fermi_level_per_eV_per_atom": 0.45, "unenhanced_sommerfeld_coefficient_mJ_per_K2_per_mol_of_atoms": 1.07, "density_g_per_cm3": 8.14, "volume_Å3_per_atom": 15.53, "magnetic_order_without_4f_moments": "none", "dimensions_of_bonding": 3, "is_polar": false, "nearest_neighbours_Å": {"Cu–Al": 2.49, "Er–Cu": 2.91}, "neighbours": {"Er": "8 Cu (4 at 2.91 and 4 at 3.02 Å), 4 Al at 3.08 Å and 4 Er at 3.66 Å [1 more Al at 3.50 Å]", "Cu1": "4 Al (1 at 2.57 and 3 at 2.66 Å), 6 Cu (3 at 2.64 and 3 at 2.97 Å) and 3 Er at 2.91 Å", "Cu2": "3 Al at 2.49 Å, 6 Cu at 2.64 Å and 3 Er at 3.02 Å [icosahedron]", "Al1": "8 Cu at 2.57 Å [cube]", "Al2": "8 Cu (4 at 2.49 and 4 at 2.66 Å) and 4 Er at 3.08 Å [icosahedron]"}, "lowest_mixture_of_other_formulas": [{"formula": "Er2Cu7Al3", "space_group": "P2/m", "share_of_atoms": 0.414, "formation_energy_eV_per_atom": -0.396, "structure_is_by_analogy": true}, {"formula": "ErCu4Al", "space_group": "Cmmm", "share_of_atoms": 0.345, "formation_energy_eV_per_atom": -0.343, "structure_is_by_analogy": true}, {"formula": "ErCuAl", "space_group": "P-62m", "share_of_atoms": 0.241, "formation_energy_eV_per_atom": -0.516, "structure_is_from": "the Materials Project"}], "energy_above_that_mixture_meV_per_atom": -10}, "structure": {"cell": {"a": 12.169}, "sites": [["Er", "24e", 0.2873, 0, 0], ["Cu", "32f", 0.122, 0.122, 0.122], ["Cu", "32f", 0.3267, 0.3267, 0.3267], ["Al", "4a", 0, 0, 0], ["Al", "24d", 0, 0.25, 0.25]], "relaxed_in": "r²SCAN", "before_relaxation": {"source": "a calculated one from the Materials Project", "space_group": "Fm-3m", "cell": {"a": 12.23}, "sites": [["Er", "24e", 0.2874, 0, 0], ["Cu", "32f", 0.1221, 0.1221, 0.1221], ["Cu", "32f", 0.3274, 0.3274, 0.3274], ["Al", "4a", 0, 0, 0], ["Al", "24d", 0, 0.25, 0.25]]}}, "notes_on_the_results": {"notes": ["The formation energy is relative to hcp Er (taken without spin, though weak 5d moments would lower that metal by about 20 meV per atom in r²SCAN with 4f frozen), fcc Cu and fcc Al.", "The relaxed crystal is itself among the listed phases, one from the Materials Project, and the Materials Project or the COD lists a sample in its space group.", "No lower state came from starting with parallel or opposed spins."]}, "run_times": {"relaxation_and_ground_state": ["The learned potential PET-OMat, first guess at the structure, which DFT may not use (29 atoms): 10 s on 4 vCPUs (Intel Xeon).", "Our DFT code, r²SCAN single point, 11 runs: from 17 s (29 atoms, 4×4×4 k-mesh, light settings) to 3.7 min (29 atoms, 4×4×4 k-mesh, spin-polarised, light settings) on 4 vCPUs, summing to 20 min.", "Our DFT code, r²SCAN relaxation (29 atoms, 5×5×5 k-mesh, 4 steps): 45 s on 4 vCPUs (AMD EPYC).", "Our DFT code, r²SCAN single point with band energies (29 atoms, 5×5×5 k-mesh, bands at 29 k-points): 30 s on 4 vCPUs (AMD EPYC 9R45).", "Together these used 85 vCPU-minutes."]}}